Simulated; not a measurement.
{"formula": "NaTlMgI4", "space_group": "P2_1/m", "property": "electric field gradients and quadrupole couplings", "method": {"name": "r²SCAN+rVV10", "program": "dft", "known_error": "In our tests on 74 crystals, 83 quadrupole couplings of various elements lay typically 10% from the measured ones, and within 25% four times in five, though small ones can be far off."}, "notes": ["The gradients are for atoms at rest. Vzz is the tensor's principal value of largest size. A coupling is the size of eQVzz/h, for the isotope's tabulated quadrupole moment Q (Stone, IAEA, INDC(NDS)-0833, 2021). A site's number counts its element's sites in the structure's order.", "Spin–orbit coupling is left out, which can move the gradients at and beside Tl and I. In our tests it moved some heavy elements' by next to nothing, and Bi's in Bi₂Se₃ by over half.", "We haven't compared a gradient at Tl with measurement, so the known error doesn't cover it.", "The remaining notes are on the crystal's structure and ground state.", "Without spin–orbit coupling, the gap in r²SCAN+rVV10 of a halide of Tl or Pb is typically about 10% too narrow.", "With spin–orbit coupling a gap in r²SCAN+rVV10 is usually too narrow, so it needn't be nearer the real one than the gap without."], "structure": {"cell": {"a": 7.601, "b": 8.043, "c": 9.175, "beta": 106.58}, "sites": [["Na", "2e", 0.2338, 0.25, 0.0658], ["Tl", "2e", 0.2128, 0.25, 0.55], ["Mg", "2e", 0.7649, 0.25, 0.181], ["I", "2e", 0.5408, 0.25, 0.8942], ["I", "2e", 0.5736, 0.25, 0.3873], ["I", "4f", -0.0114, 0.0063, 0.7679]], "relaxed_in": "r²SCAN+rVV10", "starting_structure": "a calculated one from the Alexandria database"}, "values": {"sites": {"Na": {"Vzz_1e21_V_per_m2": -0.44, "asymmetry": 0.73, "isotope": "23Na", "quadrupole_coupling_size_MHz": 1.12, "highest_NQR_line_MHz": 0.607}, "Tl": {"Vzz_1e21_V_per_m2": -6.49, "asymmetry": 0.37}, "Mg": {"Vzz_1e21_V_per_m2": 0.49, "asymmetry": 0.24, "isotope": "25Mg", "quadrupole_coupling_size_MHz": 2.35, "highest_NQR_line_MHz": 0.696}, "I1": {"Vzz_1e21_V_per_m2": 23.7, "asymmetry": 0.26, "Vzz_axis": "towards a neighbouring Mg", "isotope": "127I", "quadrupole_coupling_size_MHz": 394, "highest_NQR_line_MHz": 116}, "I2": {"Vzz_1e21_V_per_m2": 22.2, "asymmetry": 0.27, "Vzz_axis": "towards a neighbouring Mg", "isotope": "127I", "quadrupole_coupling_size_MHz": 369, "highest_NQR_line_MHz": 109}, "I3": {"Vzz_1e21_V_per_m2": 8.4, "asymmetry": 0.23, "Vzz_axis": "towards a neighbouring Mg", "isotope": "127I", "quadrupole_coupling_size_MHz": 140, "highest_NQR_line_MHz": 41.5}}}, "ground_state": {"method": "r²SCAN+rVV10", "program": "dft", "energy_above_hull_meV_per_atom": 60, "magnetic_order": "none"}, "notes_on_the_results": {"notes": ["By Löwdin's projections, I1's p orbital along the axis of Vzz holds 1.76 electrons, and the two across it 1.93 each on average; I2's p orbital along the axis of Vzz holds 1.76 electrons, and the two across it 1.91 each on average; I3's p orbital along the axis of Vzz holds 1.84 electrons, and the two across it 1.85 each on average. These counts move charge from anions to cations, so they compare only between sites with like neighbours, and to about 0.03 electron. In our tests an imbalance of under 0.2 electron followed the gradient poorly."]}, "run_times": {"this_property": ["r²SCAN+rVV10 single point with electric field gradients (14 atoms, 72 k-points): 15 s on 16 vCPUs (Intel Xeon).", "r²SCAN+rVV10 single point (14 atoms, 72 k-points): 11 s on 16 vCPUs (AMD EPYC).", "Together these used 6.9 vCPU-minutes."]}}